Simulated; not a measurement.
{"formula": "AgIn0.733Sc0.267O2", "space_group": "R-3m", "property": "random alloy", "of": {"alloy": "AgIn1-xScxO2", "x": 0.267}, "method": {"name": "r²SCAN on a special quasirandom cell of 120 atoms, at 0 K and without the entropy of mixing; the gap is HSE06's without spin–orbit coupling, self-consistent on one k-point, plus what a dense mesh adds in the end members, and with degenerate band edges averaged", "program": "The DFT code, and icet 4.0 for the arrangement", "known_error": "In our tests on 80 compounds of Cu or Ag, HSE06 missed the measured gap by 0.35 eV on average, and was usually too narrow; in 15 alloys, mostly of tetrahedral semiconductors, its bowing was 0.2 eV off on average."}, "notes": ["The distances are means over each shared site's 6 nearest atoms.", "Coordinates of k are in the reciprocal axes of the conventional cell."], "structure": {"cell": {"a": 3.264, "c": 18.874}, "sites": [["Ag", "3a", 0, 0, 0], [{"In": 0.733, "Sc": 0.267}, "3b", 0, 0, 0.5], ["O", "6c", 0, 0, 0.1103]], "relaxed_in": "r²SCAN", "starting_structure": "one between the relaxed AgInO2 and AgScO2, both begun in the structure of AgInO2, which is a measured one from the Crystallography Open Database"}, "values": {"band_gap_eV": 2.15, "band_gap_with_spin_orbit_eV": 2.14, "gap_type": "indirect", "valence_top_at": "near k = (0.25, 0.35, 1.16)", "conduction_bottom_at": "Γ", "bowing_at_this_x_eV": 0.11, "end_members_gaps_in_this_structure_eV": {"AgInO2": 1.62, "AgScO2": 3.51}, "mixing_energy_meV_per_atom": 12.2, "interaction_parameter_eV_per_shared_site": 0.25, "formation_energy_eV_per_atom": -1.565, "density_g_per_cm3": 6.75, "volume_Å3_per_atom": 14.51, "volume_above_vegards_law_percent": 0.2, "mean_nearest_neighbour_distances_Å": {"In–O": 2.18, "Sc–O": 2.13}}, "ground_state": {"method": "r²SCAN", "program": "dft", "energy_above_hull_meV_per_atom": 12}, "notes_on_the_results": {"notes": ["The bowing is of the gap from near k = (0.25, 0.35, 1.16) to Γ, which is 1.63 eV in AgInO2 and 3.66 in AgScO2.", "The structure is the supercell's average, in AgInO2's symmetry, and the atoms lie up to 0.07 Å from its sites. A learned potential took the relaxation's first steps, and DFT finished it.", "The formation energy is relative to fcc Ag, tetragonal In, hcp Sc (ferromagnetic in r²SCAN, unlike the real metal; the moments lower that metal by about 40 meV per Sc atom) and O₂ molecules."]}, "run_times": {"this_property": ["r²SCAN single point, 6 runs: from 3 s (4 atoms, 196 k-points, spin-polarised) to 10 s (8 atoms, 128 k-points, spin-polarised, light settings) on 4 vCPUs (AMD EPYC), summing to 33 s.", "r²SCAN relaxation (4 atoms, 432 k-points, 5 steps): 5 s on 4 vCPUs (AMD EPYC).", "r²SCAN single point with band energies, 2 runs (4 atoms, 400 k-points): 5 s (bands at 33 k-points) and 9 s (bands at 214 k-points) on 4 vCPUs (AMD EPYC).", "The learned potential PET-MAD, first guess at the structure, which DFT may not use (4 atoms): 11 s on 4 vCPUs (AMD EPYC).", "r²SCAN single point, 4 runs (4 atoms): from 6 s (722 k-points) to 9 s (240 k-points) on 4 vCPUs (Intel Xeon), summing to 30 s.", "r²SCAN relaxation, 3 runs (4 atoms): from 9 s (196 k-points, 5 steps) to 10 s (100 k-points, 6 steps) on 4 vCPUs (Intel Xeon), summing to 28 s.", "r²SCAN relaxation (120 atoms, 2×2×2 k-mesh, 4 steps): 3.3 min on 16 vCPUs (Intel Xeon).", "r²SCAN single point with band energies, 4 runs (4 atoms): from 6 s (196 k-points, bands at 33 k-points) to 9 s (196 k-points, bands at 151 k-points) on 4 vCPUs (Intel Xeon), summing to 27 s.", "r²SCAN single point with band energies (120 atoms, 1 k-point, bands at 16 k-points): 5.3 min on 16 vCPUs (Intel Xeon).", "The learned potential PET-MAD, relaxations of the shaken end members, with the choice of their supercell (120 atoms): 70 s on 4 vCPUs (AMD EPYC).", "HSE06 single point with band energies, 4 runs (4 atoms, bands at 6 k-points): from 8 s (196 k-points) to 14 s (30 k-points) on 16 vCPUs, summing to 45 s.", "icet and the learned potential PET-MAD, search for a special quasirandom structure, and its relaxation to start DFT from (120 atoms): 45 s on 4 vCPUs (AMD EPYC).", "r²SCAN+SOC single point with band energies, 2 runs (4 atoms, 30 k-points, bands at 6 k-points): 9 to 12 s each on 4 vCPUs (Intel Xeon).", "HSE06 single point with unfolded bands (120 atoms, 1 k-point, bands at 4 k-points): 64 min on 32 vCPUs (Intel Xeon).", "Together these used 37 vCPU-hours.", "Its runs, timed or not, include those on its pure end members."]}}